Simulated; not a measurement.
{"formula": "In2SeS", "space_group": "P3m1", "property": "band gap under pressure", "method": {"name": "r²SCAN+rVV10, from cells of slightly less and more volume with the shape and atoms relaxed, at 0 K", "program": "dft", "known_error": "In our tests of r²SCAN on nine mostly stiff crystals without moments, the gap's dE/d ln V was on average 1.0 eV from the measured one and its dE/dP 7 meV per GPa, though a soft crystal's error per GPa can be many times that."}, "notes": ["Its molecules, chains or layers are only weakly bound to one another, so the modulus, and any slope per GPa, is rough."], "caution": "Some of these results are doubtful; see the notes after them.", "structure": {"cell": {"a": 4.01, "c": 9.244}, "sites": [["In", "1a", 0, 0, 0], ["In", "1b", "1/3", "2/3", 0.4262], ["Se", "1a", 0, 0, 0.5609], ["S", "1b", "1/3", "2/3", 0.1664]], "relaxed_in": "r²SCAN+rVV10", "starting_structure": "a calculated one from the Alexandria database"}, "values": {"gap_slope_with_pressure_meV_per_GPa": -56.5, "gap_slope_with_log_volume_eV": 0.84, "least_direct_gap_slope_with_log_volume_eV": 1.15, "hydrostatic_bulk_modulus_GPa": 14.9}, "ground_state": {"method": "r²SCAN+rVV10", "program": "dft", "energy_above_hull_meV_per_atom": 159, "band_gap_eV": 0.75, "magnetic_order": "none"}, "notes_on_the_results": {"notes": ["With 2% less and more volume (steps of 0.02 in ln V), and the shape and atoms relaxed, the pressure changes by +0.34 and −0.25 GPa, which is a bulk modulus of 14.9 GPa. Each 1% of volume changes a by 0.20% and c by 0.60%.", "The r²SCAN+rVV10 gap changes by −20 meV when squeezed and by +14 meV when stretched, so dE/d ln V is 0.84 eV and dE/dP is −56.5 meV per GPa.", "The least direct gap changes by −26 meV when squeezed and by +20 meV when stretched, so its dE/d ln V is 1.15 eV and its dE/dP is −77.1 meV per GPa.", "In this method a strain lowers the structure's energy, so it is mechanically unstable, and these results are for it with its symmetry kept.", "A slope of under 1 eV in the volume is within the method's error, so even its sign is unsure.", "The remaining notes are on the crystal's structure and ground state.", "At its size, the gap in r²SCAN+rVV10 is typically 20 to 40% too narrow, by our tests, and can be under half the real one."]}, "run_times": {"this_property": ["r²SCAN+rVV10 relaxation in a fixed cell, 7 runs (4 atoms, 324 k-points): from 10 s (1 step) to 35 s (5 steps) on 4 vCPUs (AMD EPYC), summing to 2.3 min.", "r²SCAN+rVV10 single point with band energies, 3 runs (4 atoms, 243 k-points): from 9 s (bands at 47 k-points) to 11 s (bands at 52 k-points) on 4 vCPUs (AMD EPYC), summing to 30 s.", "Together these used 11 vCPU-minutes."]}}